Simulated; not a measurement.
{"material": "amorphous Ge₄₈S₄₇Se₅", "nominal_atomic_percent": {"Ge": 48.0, "S": 47.0, "Se": 5.0}, "how_its_cells_were_made": "A learned potential (a NEP) cooled 6 melts of about 100 atoms (starting temperature 1200 K) at 0.7 K/ps, under 0.3 GPa, and another, PET-MAD, annealed them. VASP, in r²SCAN+rVV10 without spin, then relaxed each glass's atoms and volume at 0 K. The melts were cooled under a load, which was chosen to bring six trial glasses near their measured densities. So fast a quench leaves more disorder than a real glass has, and the composition may really crystallise or unmix.", "cell": "Number 3 of 6. One cell's values scatter about the glass's.", "atoms_in_the_cell": {"Ge": 48, "S": 47, "Se": 5}, "structure": {"method": "A learned potential's quench, last relaxed in r²SCAN+rVV10 by our DFT code.", "cubic_cell_side_angstrom": 13.418, "positions_angstrom": {"Ge": [[13.4, 2.1, 4.91], [8.58, 11.78, 8.5], [4.0, 6.51, 3.48], [12.75, 6.67, 10.29], [7.73, 9.11, 13.21], [2.62, 8.97, 1.21], [4.51, 3.74, 0.49], [12.55, 3.47, 11.98], [0.31, 2.01, 1.64], [12.4, 9.85, 0.3], [2.54, 4.1, 12.42], [10.38, 6.55, 2.37], [7.6, 12.19, 3.55], [7.76, 2.86, 9.78], [0.43, 11.47, 3.66], [12.8, 12.46, 8.29], [2.52, 11.58, 2.08], [1.22, 11.34, 11.94], [10.77, 12.06, 9.68], [9.78, 5.15, 12.57], [6.41, 5.34, 7.0], [3.56, 9.77, 7.89], [9.57, 6.62, 6.66], [6.26, 12.66, 8.46], [2.67, 6.58, 9.25], [3.65, 6.08, 11.46], [1.19, 1.38, 7.76], [3.24, 3.03, 4.42], [6.5, 7.7, 10.19], [11.72, 12.63, 4.19], [9.86, 8.6, 9.63], [0.67, 10.37, 5.86], [11.18, 13.21, 6.51], [3.09, 0.66, 13.25], [5.43, 9.73, 3.04], [6.66, 4.89, 13.27], [4.1, 6.26, 7.19], [9.24, 1.57, 12.06], [6.59, 12.51, 13.1], [4.13, 2.8, 9.57], [0.2, 7.68, 3.61], [2.32, 1.96, 11.23], [9.53, 9.53, 4.56], [7.33, 1.61, 6.08], [9.84, 11.78, 13.17], [4.31, 7.7, 13.26], [9.73, 1.85, 6.67], [8.31, 4.25, 4.32]], "S": [[6.94, 5.94, 4.89], [2.3, 0.79, 2.0], [8.57, 0.34, 0.53], [12.66, 9.53, 2.83], [5.99, 6.79, 1.06], [8.05, 6.03, 8.32], [7.0, 10.93, 1.51], [7.18, 10.18, 4.73], [8.7, 7.45, 11.19], [7.16, 2.38, 3.98], [12.92, 2.93, 6.86], [13.26, 12.0, 0.33], [5.82, 5.49, 11.08], [0.82, 5.36, 9.08], [6.38, 3.16, 7.54], [0.52, 4.76, 13.18], [4.25, 11.6, 3.63], [9.15, 12.21, 6.37], [8.04, 11.1, 11.74], [3.42, 11.9, 12.84], [0.09, 1.84, 10.84], [8.95, 8.17, 2.72], [5.11, 1.57, 0.26], [11.19, 10.03, 10.69], [1.35, 0.48, 5.44], [3.08, 2.75, 7.61], [11.24, 6.61, 0.33], [2.44, 11.36, 6.87], [1.8, 6.9, 2.17], [12.31, 10.45, 7.21], [1.16, 9.0, 12.8], [0.97, 3.54, 3.48], [11.98, 6.18, 3.91], [5.57, 9.14, 12.06], [4.4, 4.27, 2.72], [2.94, 5.36, 5.41], [11.22, 7.3, 8.39], [11.86, 1.38, 3.37], [2.06, 8.74, 9.18], [11.31, 4.76, 10.6], [4.75, 8.36, 6.61], [9.2, 4.61, 2.33], [9.93, 4.12, 5.88], [10.87, 2.83, 13.35], [10.87, 13.3, 11.58], [9.62, 1.77, 8.9], [10.0, 11.57, 3.12]], "Se": [[5.63, 13.36, 6.27], [4.84, 11.04, 9.44], [1.07, 8.03, 5.76], [8.22, 9.44, 8.18], [6.03, 0.91, 10.14]]}}, "density": {"method": "The volume that VASP's r²SCAN+rVV10 gave after the learned potential's quench.", "known_error": "It was about 4% under the measured density in 32 chalcogenide glasses and films.", "g_per_cm3": 3.7}, "thermal_conductivity": {"method": "Calculated by the harmonic theory of Allen and Feldman, in r²SCAN+rVV10 without spin, by our plane-wave PAW DFT code. That relaxed the cell's atoms again at its volume, to 0.003 eV/Å, and found its force constants by perturbation theory, at 300 eV and Γ. They were interpolated to 4×4×4 wavevectors, with the long-ranged forces of the Born charges. A mode's diffusivity sums its couplings to the others by the heat flux, and we gave that sum's delta function a Gaussian's standard deviation of 0.55 meV, which is four spacings of the lower half of the modes. The modes have Bose–Einstein statistics, and the structure is frozen at every temperature. Anharmonicity, the long free paths of sound waves, any electrons' heat and a film's interfaces are left out.", "known_error": "It usually reads low, and it failed its check on changes. For about 35 chalcogenide glasses and films at room temperature, it gave a median of about 0.75 of the measured value, and 0.6 to 1.15 for eight in ten. Most bulk selenides read about 0.7, as did Ge₂Sb₂Te₅, the best-measured film, while one laboratory's films and two Te-rich glasses mostly read high. It followed the changes among bulk Ge–Ga–Se glasses, but among like tellurides it did worse than assuming none. Other temperatures are unchecked, and many such glasses soften or crystallise below 600 K.", "at_300_k_w_per_m_k": 0.237, "along_x_y_and_z_at_300_k_w_per_m_k": [0.249, 0.25, 0.213], "by_temperature_w_per_m_k": {"100 K": 0.193, "150 K": 0.216, "200 K": 0.227, "250 K": 0.234, "300 K": 0.237, "400 K": 0.241, "500 K": 0.243, "600 K": 0.244}}, "dielectric_response": {"method": "Perturbation theory in r²SCAN+rVV10 by our DFT code, on one shifted k-point, with the ions' part from the harmonic modes at Γ. One soft mode can dominate that part in a cell.", "known_error": "These weren't checked against measurements, and defect levels in a quenched cell's gap can inflate them. In 99 chalcogenide cells the electronic constant was a median 6% above that of a method in VASP, and the static one 9%. In this cell, the program warned that the k-points may be too few for this response.", "electronic_dielectric_constant": 8.98, "static_dielectric_constant": 17.5, "mean_born_charges_e": {"Ge": 2.19, "S": -2.08, "Se": -1.47}}, "run_times": ["r²SCAN+rVV10 relaxation, perturbation theory with a field and Allen–Feldman sums in our DFT code (100 atoms): 675 s on 16 vCPUs (AMD EPYC)."]}